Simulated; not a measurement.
{"formula": "LiErW2O8", "space_group": "P2/c", "property": "electronic permittivity and Born charges", "method": {"name": "HSE06 perturbation theory, with the ions held, on the structure from r²SCAN", "program": "our DFT code", "known_error": "In our tests of HSE06 on 19 crystals without moments, the electronic permittivity was typically 2% from the measured one, and at worst 35% too low, but no tested crystal had 4f in the core."}, "notes": ["The indices and the reflectance, at normal incidence, hold well below the gap and above the vibrations, and the polarisability is by Clausius and Mossotti's relation. A single permittivity is a mean over directions, and the single index and the reflectance follow from the mean electronic permittivity. The principal indices are listed lowest first, and the birefringence is their spread.", "Tensors have x along a and y in the plane of a and b, and a Born tensor is that of the atom at its site's listed position, with a row for each direction of the field. An element's sites are numbered in the structure's order.", "The structure's stability wasn't tested in HSE06.", "The values leave out spin–orbit coupling.", "The remaining notes are on the crystal's structure and ground state.", "Er is calculated as trivalent, with its 4f electrons held in the core, so their moment and levels are left out. Its PAW file is pslibrary's, regenerated with an added f projector that was set by agreement with VASP.", "The gap in r²SCAN is usually too narrow, but the 4f levels that are left out, above all Pr's and Tb's, can really lie inside a wide gap, and make the real one narrower still.", "The ground state's values with spin–orbit coupling are our DFT code's without it, plus the changes that VASP finds in r²SCAN, since our DFT code can't add it with our PAW files that hold 4f electrons in the core."], "caution": "Some of these results are doubtful; see the notes after them.", "values": {"electronic_permittivity": 3.89, "refractive_index": 1.97, "principal_refractive_indices": [1.944, 1.949, 2.02], "birefringence": 0.077, "reflectance_below_the_gap": 0.107, "electronic_polarisability_Å3_per_formula_unit": 16.8, "electronic_permittivity_tensor": [[4.05, 0, -0.1], [0, 3.8, 0], [-0.1, 0, 3.81]], "born_charges_e": [{"site": "Li", "mean": 1.35, "tensor": [[1.43, 0, 0.06], [0, 1.03, 0], [-0.06, 0, 1.59]]}, {"site": "Er", "mean": 4.52, "tensor": [[3.71, 0, -0.3], [0, 4.26, 0], [-0.24, 0, 5.59]]}, {"site": "W", "mean": 5.62, "tensor": [[6.53, 0.08, -0.34], [-0.36, 5.49, 0.06], [-0.21, -0.32, 4.85]]}, {"site": "O1", "mean": -2.38, "tensor": [[-3.0, 0.79, -0.93], [0.55, -2.08, -0.49], [-0.84, -0.65, -2.06]]}, {"site": "O2", "mean": -2.09, "tensor": [[-1.44, 0.41, 0.64], [0.51, -2.59, -1.48], [0.5, -1.34, -2.25]]}, {"site": "O3", "mean": -2.09, "tensor": [[-1.9, -0.43, 1.25], [-0.58, -1.84, 1.06], [1.17, 0.9, -2.55]]}, {"site": "O4", "mean": -1.99, "tensor": [[-2.76, -0.97, -0.51], [-0.86, -1.63, -0.05], [-0.48, -0.05, -1.58]]}]}, "structure": {"cell": {"a": 4.97, "b": 5.845, "c": 10.838, "beta": 114.23}, "sites": [["Li", "2e", 0, 0.2657, 0.25], ["Er", "2f", 0.5, 0.6892, 0.25], ["W", "4g", 0.2657, 0.181, 0.0169], ["O", "4g", 0.1513, 0.1079, 0.5964], ["O", "4g", 0.2275, 0.3739, 0.1354], ["O", "4g", 0.2848, 0.3675, 0.89], ["O", "4g", 0.35, 0.089, 0.3869]], "relaxed_in": "r²SCAN", "starting_structure": "a calculated one from the Materials Project"}, "ground_state": {"method": "r²SCAN", "program": "our DFT code", "energy_above_hull_meV_per_atom": 0, "magnetic_order_without_4f_moments": "none"}, "notes_on_the_results": {"notes": ["The field's k-mesh was a little too coarse. So HSE06's response is corrected by two thirds of the change that r²SCAN shows from that mesh to a converged one, since HSE06's electronic permittivity changed by about that share in our tests. Uncorrected, the mean electronic permittivity is 3.87."]}, "run_times": {"this_property": ["Our DFT code, HSE06 single point (24 atoms, 12 k-points): 50 s on 16 vCPUs (AMD EPYC).", "Our DFT code, HSE06 DFPT permittivity and Born charges with their ground state (24 atoms, 12 k-points): 8.4 min on 16 vCPUs (AMD EPYC).", "Our DFT code, r²SCAN DFPT permittivity and Born charges with their ground state, 2 runs (24 atoms): 59 s (12 k-points) and 2.0 min (36 k-points) on 16 vCPUs (AMD EPYC).", "Together these used 3.2 vCPU-hours."]}}